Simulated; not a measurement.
{"step": "AlBr* → Al* + Br*", "face": "Al₃Ta(110)", "about": "Part of a network of reactions for the thermal atomic layer deposition of Al3Ta on itself. The slab was cut from the crystal at rev-vdW-DF2's lattice (a = 3.846, c = 8.550 Å), and is 8.1 Å thick, with its lowest 57% of atoms held and Al outermost. In rev-vdW-DF2 it had the lowest surface energy of 23 endings of 9 low-index faces that aren't polar, each in its smallest cell, at chemical potentials midway between those of the film's equilibria with its two neighbouring solids. In rev-vdW-DF2's tests of this slab with Cl, CO and an adatom, a finer k-mesh than the energies' moved an energy of adsorption by up to 0.01 eV (0.7%), a wider cell (where the site was the same) by 0.01 eV (0.6%), and more held layers by 0.04 eV (2.3%), where the percentages are of those energies' mean size.", "method": "Plane-wave PAW DFT in our DFT code. rev-vdW-DF2 made the structures and vibrations, from starts that learned potentials proposed, and r²SCAN+rVV10, optB88-vdW and RPBE are single points on those structures. optB88-vdW is close kin to rev-vdW-DF2, so their agreement shows little, and RPBE has no dispersion, so it binds large fragments too weakly. A star marks what is adsorbed. Each fragment is alone in its cell on a clean face, where a film that grows is crowded and rough. Energies are electronic, with no zero-point energy unless they say so. The slab is Al66Ta18, with its lowest 48 atoms held, in a cell of 1.40 nm² by 25 Å, with a dipole correction. Its k-mesh is 2×2 shifted for structures and 3×3 for energies, which are extrapolated from a Gaussian smearing of 0.2 eV. Each energy had a search for lower electronic states. rev-vdW-DF2's also tested for a magnet, and the other methods have spin only where it found one. Wavenumbers are with the slab held still, so by the reduced mass the stretch of a bond to one of its atoms is too low, by up to about half where that atom is much the lighter. Reactants and products are each at their lowest found, and apart, from runs that aren't among those timed here. Free molecules and solids were relaxed in rev-vdW-DF2 too, in cells and meshes of their own, and each method has one cutoff for them and the slab. Atoms count as bonded within 1.22 times the sum of their covalent radii plus 0.1 Å, and hollows of different stacking aren't told apart.", "search": "The learned potential PET-MAD began 18 scans and 40 guesses with the bonds half made, and refined the lowest, which it also tried at 24 other places. Another learned potential climbed from 32 copies of the lowest tops. DFT tried 4 of the lowest paths, and a lower one may exist. Moves between sites and conformers are taken to be faster than the step. One calculator jumped between all these structures, which is the likely cause of any warning on its trajectory's energy.", "known_errors": ["Against 15 barriers of small molecules on Ru, Rh, Ir and NiAl, derived from measurements (three are those of functionals that match molecular beams, one of them RPBE), the mean absolute error was 0.41 eV (46% of the mean size) in rev-vdW-DF2, 0.50 (55%) in r²SCAN+rVV10, 0.35 (39%) in optB88-vdW and 0.16 (18%) in RPBE. On average rev-vdW-DF2 put the 7 from the gas 0.56 eV (77%) too low, the 5 splittings on the surface 0.29 eV (31%) too low and the 3 recombinations 0.28 eV (22%) too high. In rev-vdW-DF2, 29 differences between them of over 0.2 eV (0.87 on average) were 58% off, and 86% had the right sign. So rev-vdW-DF2 missed our pass mark (0.2 eV and 25%, with differences under 50% off and 85% right in sign). RPBE met it. Trends between faces are barely tested. No measured case had a halogen, a precursor or a large ligand, or was on Mo or a silicide.", "In all 26 whole reactions that were checked against tabulated enthalpies (of metal halides, carbonyls and RuO₄), all four methods put the way from the gaseous precursor to the film too far uphill, by a mean 1.6 to 1.9 eV a molecule (47% to 57% of the mean size). Their spread doesn't show this error, and how it's shared among the steps is unknown.", "A random 162 steps were searched again on PET-MAD alone, about three times as hard and from another seed. In rev-vdW-DF2 its top was over 0.1 eV lower (about 14% of a typical barrier) in 24, and that much higher in 11. Only 10 of the lower ones were converged saddles that lead to the products, and those were at most 0.5 eV lower.", "As a test of the program alone, VASP made r²SCAN+rVV10 single points on the same structures for 1099 steps of smaller fragments without spin. Its barriers differed from our DFT code's by a mean 0.004 eV (0.6% of their mean size), and by at most 0.03."], "outcome": "The top is a saddle that was converged on DFT's forces, with a negative curvature along its mode. DFT relaxations from its two sides gave the structures before and after it. Those could stop at 0.05 eV/Å, so either may be a shelf and no true minimum. The saddle's mode hardly changes the reacting Al–Br distance, so it's mainly another motion, such as a turn, a slide or an approach to the slab.", "top_above_the_reactants_eV": {"rev-vdW-DF2": 0.14, "r²SCAN+rVV10": 0.16, "optB88-vdW": 0.14, "RPBE": 0.01, "range": "0.15 eV, 133% of their mean size (0.02 eV without RPBE)"}, "top_above_the_free_molecule_eV": {"rev-vdW-DF2": -1.42, "r²SCAN+rVV10": -1.72, "optB88-vdW": -1.35, "RPBE": -1.13, "range": "0.59 eV, 42% of their mean size (0.37 eV without RPBE)", "signs": "agree"}, "reaction_energy_eV": {"rev-vdW-DF2": -0.3, "r²SCAN+rVV10": -0.31, "optB88-vdW": -0.28, "RPBE": -0.36, "range": "0.08 eV, 26% of their mean size (0.03 eV without RPBE)", "signs": "agree"}, "rates": {"about": "By transition-state theory, at kT/h over the highest in free energy of the top and the two sides, with no tunnelling, diffusion or count of equivalent paths. Where two fragments meet, a constant is per site, and is to be multiplied by both coverages. The adsorbate's atoms vibrate harmonically on a rigid slab, with imaginary modes and those under 50 cm⁻¹ raised to that, which understates the entropy of what is loosely bound.", "°C": [200, 300, 400], "forward": {"rev-vdW-DF2_zero_point_change_to_the_top_eV": -0.02, "rev-vdW-DF2_prefactor_over_the_top_at_300_°C_per_s": "4.4e+12", "log10_rate_constant_per_s": {"rev-vdW-DF2": [11.4, 11.6, 11.8], "r²SCAN+rVV10": [11.2, 11.4, 11.6], "optB88-vdW": [11.3, 11.5, 11.7], "RPBE": [12.7, 12.7, 12.7], "range": [1.5, 1.3, 1.1], "range_without_RPBE": [0.2, 0.2, 0.2]}}, "backward": {"rev-vdW-DF2_zero_point_change_to_the_top_eV": 0.0, "rev-vdW-DF2_prefactor_over_the_top_at_300_°C_per_s": "1.9e+12", "log10_rate_constant_per_s": {"rev-vdW-DF2": [7.7, 8.5, 9.0], "r²SCAN+rVV10": [7.4, 8.2, 8.8], "optB88-vdW": [7.7, 8.5, 9.1], "RPBE": [8.3, 9.0, 9.5], "range": [0.9, 0.8, 0.7], "range_without_RPBE": [0.3, 0.3, 0.3]}}, "from_the_gas": {"about": "Of an ideal gas that is trapped at every collision, and then either leaves or takes this step, on 15 sites a nm².", "collisions_per_site_and_s_at_10_Pa": [7800.0, 7100.0, 6500.0], "log10_chance_per_collision": {"rev-vdW-DF2": [0.0, 0.0, 0.0], "r²SCAN+rVV10": [0.0, 0.0, 0.0], "optB88-vdW": [0.0, 0.0, 0.0], "RPBE": [0.0, 0.0, 0.0], "range": [0.0, 0.0, 0.0], "range_without_RPBE": [0.0, 0.0, 0.0]}}}, "in_rev-vdW-DF2": {"apart": {"AlBr*": "Al to 4 Al and 1 Ta", "Al*": "Al to 5 Al", "Br*": "Br to 2 Al"}, "along_the_path": {"before": {"eV_against_the_top_on_the_structures_mesh": -0.07, "parting_Al1–Br2_Å": 2.32, "bonded": "Al to 5 Al"}, "top": {"eV_against_the_top_on_the_structures_mesh": 0.0, "parting_Al1–Br2_Å": 2.42, "bonded": "Al to 5 Al"}, "after": {"eV_against_the_top_on_the_structures_mesh": -0.43, "parting_Al1–Br2_Å": 3.97, "bonded": "Al to 5 Al; Br to 2 Al"}}, "at_the_top": {"bonds_to_the_slab_Å": {"Al1–Al(s)": [2.74, 2.8, 2.81, 2.9, 2.98]}, "own_bonds_Å": {"Al1–Br2": 2.42}, "bader_charge_e": -0.31, "bader_charges_e": {"Al1": 0.47, "Br2": -0.78}, "work_function_eV": {"clean": 4.01, "with_it": 4.49}, "largest_move_of_a_slab_atom_Å": 0.2, "wavenumbers_cm-1": "26i 30 62 119 194 304", "structure_Å": "Al1 0.00 0.00 1.48; Br2 -1.43 -1.12 3.08; Al(s) 0.25 0.04 -1.25; Al(s) 1.56 2.11 0.08; Al(s) -1.13 -2.12 0.06; Al(s) -1.11 2.16 0.07; Al(s) 1.55 -2.03 0.10"}}, "notes": ["No barrier was sought between the gas and its adsorbed state."], "notes_on_the_results": {"doubts": ["AlBr* moves an atom of the slab by 0.83 Å, so it doesn't simply lie on the face as that was cut."]}, "run_times": ["a search for a fragment's poses with the learned potential PET-MAD (86 atoms): 157 s on 16 vCPUs (Intel Xeon).", "a search for a step's saddles with the learned potential PET-MAD (86 atoms): 1,179 s on 16 vCPUs (Intel Xeon).", "rev-vdW-DF2 search for a saddle and its ends in our DFT code, with the learned potential PET-MAD choosing the steps, 2 runs (86 atoms): 492 to 923 s each on 16 vCPUs (AMD EPYC).", "rev-vdW-DF2 relaxation of a slab in our DFT code (84 atoms): 35 s on 16 vCPUs (AMD EPYC).", "rev-vdW-DF2 single point on a slab in our DFT code, with a search for lower electronic states, 3 runs (84 to 86 atoms): 18 to 304 s each on 16 vCPUs (AMD EPYC).", "r²SCAN+rVV10 single point on a slab in our DFT code, with a search for lower electronic states, 2 runs (84 to 86 atoms): 102 to 126 s each on 16 vCPUs (AMD EPYC).", "optB88-vdW single point on a slab in our DFT code, with a search for lower electronic states, 2 runs (84 to 86 atoms): 29 to 75 s each on 16 vCPUs (AMD EPYC, Intel Xeon).", "RPBE single point on a slab in our DFT code, with a search for lower electronic states, 2 runs (84 to 86 atoms): 28 to 32 s each on 16 vCPUs (AMD EPYC).", "searches for saddles and their ends with a learned potential, and not DFT (86 atoms): 7 s on one shared H100.", "rev-vdW-DF2 force constants of an adsorbate by finite differences in our DFT code (86 atoms): 135 s on 16 vCPUs (AMD EPYC)."]}